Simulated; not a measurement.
{"formula": "Ti4NiRh", "space_group": "P4/mmm", "property": "electric field gradients and quadrupole couplings", "method": {"name": "r²SCAN", "program": "our DFT code", "known_error": "In our tests on 74 crystals, 83 quadrupole couplings of various elements lay typically 10% from the measured ones, and within 25% four times in five, though small ones can be far off."}, "notes": ["The gradients are for atoms at rest. Vzz is the tensor's principal value of largest size. A coupling is the size of eQVzz/h, for the isotope's tabulated quadrupole moment Q (Stone, IAEA, INDC(NDS)-0833, 2021). A site's number counts its element's sites in the structure's order.", "The gradient at Ni is less sure than the known error says. In our repeats of gradients over 0.3 × 10²¹ V/m² that passed our other checks, our DFT code's and VASP's sizes differed by over a quarter at 17 of 48 sites of Ni and 12 of 44 of Ir, against 4% of all others."], "caution": "Some of these results are doubtful; see the notes after them.", "structure": {"cell": {"a": 3.03, "c": 9.701}, "sites": [["Ti", "2g", 0, 0, 0.3355], ["Ti", "2h", 0.5, 0.5, 0.1543], ["Ni", "1a", 0, 0, 0], ["Rh", "1d", 0.5, 0.5, 0.5]], "relaxed_in": "r²SCAN", "starting_structure": "a calculated one from the Open Quantum Materials Database"}, "values": {"sites": {"Ti1": {"Vzz_1e21_V_per_m2": 0.56, "asymmetry": 0.0, "Vzz_axis": "along c", "isotope": "49Ti", "quadrupole_coupling_size_MHz": 3.36, "highest_NQR_line_MHz": 0.72}, "Ti2": {"Vzz_1e21_V_per_m2": 2.57, "asymmetry": 0.0, "Vzz_axis": "along c", "isotope": "49Ti", "quadrupole_coupling_size_MHz": 15.3, "highest_NQR_line_MHz": 3.29}, "Ni": {"Vzz_1e21_V_per_m2": -1.68, "asymmetry": 0.0, "isotope": "61Ni", "quadrupole_coupling_size_MHz": 6.59, "highest_NQR_line_MHz": 3.3}, "Rh": {"Vzz_1e21_V_per_m2": null}}}, "ground_state": {"method": "r²SCAN", "program": "our DFT code", "energy_above_hull_meV_per_atom": 7, "magnetic_order": "none"}, "notes_on_the_results": {"notes": ["In 10²¹ V/m², Vzz comes out as −0.07 (asymmetry 0.00) at Rh. That isn't given as a value, since it changes much with the k-points.", "At Ni, a coarser mesh of k-points may change the gradient by up to a quarter, or by 0.04 × 10²¹ V/m² where it is small."]}, "run_times": {"this_property": ["Our DFT code, r²SCAN single point with electric field gradients (6 atoms, 4,332 k-points): 12 s on 16 vCPUs (AMD EPYC).", "Our DFT code, r²SCAN single point with electric field gradients (6 atoms, 2,048 k-points): 24 s on 4 vCPUs (AMD EPYC).", "Together these used 4.8 vCPU-minutes."]}}